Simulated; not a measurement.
{"property": "XPS core-level shifts at a defect", "host": "wurtzite GaN", "formula": "GaN", "space_group": "P6_3mc", "defect": "an interstitial Mo", "symbol": "Mo_i(+4)", "charge": 4, "series": ["Core-level shifts of Mo in wurtzite GaN", "Core-level shifts of the host's atoms around an interstitial guest in wurtzite GaN"], "method": "Every value is calculated by DFT, and not measured, in the plane-wave PAW program VASP 6.6.1. The cell has 156 sites, on a lattice from r²SCAN in our DFT code, with one mean-value k-point, a cutoff of 410 eV, a finer grid for the density than usual and the PAW files Ga_d_GW, Mo_sv and N. The start is the lowest state of this charge in an earlier search of many sites, shapes and spins, in r²SCAN and HSE06. Its relaxation is in the meta-GGA r²SCAN, as a closed shell. That state's bonds, charges and core levels are used to choose at most three atoms, within 5.5 Å of the defect. On that structure, r²SCAN, the screened hybrid HSE06 and the GGA PBEsol give each one's binding energy as the difference of two total energies (ΔSCF), without and with a whole core hole. Its electron leaves the cell, the valence electrons relax, and the atoms and the other core electrons are held. The hole has no spin, and there is no spin–orbit coupling. Such an energy holds a constant of the PAW file, so only its shift is given, from a reference in the same supercell. Our own code aligns each cell with the perfect one by its far atoms' core levels, and takes out the potential of a charged defect's images, as Kumagai and Oba's point charges (Phys. Rev. B 89, 195205) in the crystal's calculated static permittivity. Bader charges are from critic2, with the smooth valence density summed in the whole density's basins, so they can differ from all-electron ones. The warm-ups start from neutral atoms' density, which in a charged cell draws a harmless warning from VASP's mixer (BRMIX).", "definitions": "A positive shift is to a higher binding energy. It's that between two peaks of one sample, with one Fermi level, in the limit of few defects. A defect that moves the Fermi level also moves all the peaks together, which isn't counted. A charged defect's own potential is counted, with no screening by free carriers or by a nearby defect of the other sign. The initial-state part is from the Kohn–Sham core level in the ground state, and the screening part is the rest, which is negative where the electrons screen the hole better than at the reference. The final state is the one that an SCF with a closed shell reached, and there are no satellites, widths or intensities. Few atoms lie beside a dilute defect, so a shift doesn't show that its peak could be seen. A small v is a vacancy.", "lab_check": "This method missed its lab check, whose mark was a mean miss of 25%. On 36 shifts of a host's atom with one or two known bonds changed, r²SCAN's mean miss was 0.63 eV, or 56% of the measured shifts' mean size (59% in HSE06 and 52% in PBEsol). Of the 34 that were measured at 0.3 eV or more, it gave 33 the right sign and 1 almost no shift, but it gave the smaller shift of Si–H in silicon the wrong sign. All are lines of O, C, Si, Ge or As, so no metal's line was checked, and none was measured at a lone defect in a bulk crystal. They are of the same bond at a surface, at an interface or in a film, where its strain, screening and charge differ. Our shift was too large in 13 of the 14 where our defect was charged (mostly O–H), and too small in 15 of the 22 where it was neutral. On 6 shifts between two forms of a guest, mostly in heavily doped or implanted samples, r²SCAN's mean miss was 2.55 eV (89%), with every sign right. Most of that miss is from two shifts in SiO₂ between forms of opposite charge, which it made about 2.5 times too large.", "known_error": "In our tests in r²SCAN, a cell about twice as large moved 35 shifts at 16 charged defects by a mean 0.02 eV (1.5% of their mean size) and at most 0.08, and 12 shifts at 6 neutral ones by a mean 0.04 eV (6%) and at most 0.15, at a deep defect in silicon. A cutoff of 600 eV with harder PAW files for the light elements moved 20 shifts by a mean 0.01 eV (0.7%). Like atoms' core levels in the perfect cells differ by up to 0.04 eV, and mostly by under 0.01, so a shift of under 0.1 eV means little. Searching 47 defects again, with three times the random moves, found a state that was over 0.1 eV lower at 5 of their 154 stable charges (3%), all in oxides.", "notes": ["In our test on one pair of gas molecules, the frozen core of this PAW file for Mo made the Mo 3d shift 7% larger than all-electron ΔSCF's in PySCF."], "lines": [{"line": "Mo 3d", "atom": "Mo1", "which": "the defect's own Mo", "neighbours_in_r²SCAN": "5 N at 1.75 to 2.26 Å and 5 Ga at 2.44 to 2.63 Å", "Bader_charge_in_r²SCAN_e": 1.59, "against": "the line of Mo_Ga(+3) in the same crystal", "note": "With the hole the far atoms feel only part of the charge that they do of a hole in the perfect crystal (71% in PBEsol). So some charge may have fallen towards that hole, or another final state may lie close by, and this shift is less sure. With the hole in the reference the lowest empty level lies only 0.18 eV in PBEsol above the highest filled one, at this k-point, and the far atoms feel only part of the charge that they do of a hole in the perfect crystal (59% in r²SCAN and 57% in PBEsol). So some charge may have fallen towards that hole, or another final state may lie close by, and this shift is less sure.", "shift_eV": {"r²SCAN": -1.08, "HSE06": -1.32, "PBEsol": -0.92}, "agreement_between_methods": "The three methods agree on the sign. They span 0.40 eV, or 36% of their mean size.", "parts_in_r²SCAN_eV": {"initial_state": -1.3, "screening": 0.22}, "alignment_and_images_included_in_r²SCAN_eV": 0.39, "reference_sites_in_r²SCAN": [{"neighbours": "4 N at 1.87 to 1.88 Å", "Bader_charge_e": 2.22}]}, {"line": "Ga 2p", "atom": "Ga7", "which": "the Ga whose bonds the defect changes most, or one of several such, which is on or near a site of its own, 2.4 Å from the nearest part of the defect", "neighbours_in_r²SCAN": "4 N at 1.84 to 2.13 Å, 1 Mo at 2.44 Å and 3 Ga at 2.59 to 2.69 Å", "Bader_charge_in_r²SCAN_e": 1.5, "against": "the line of Ga in the perfect crystal", "shift_eV": {"r²SCAN": 2.07, "HSE06": 2.22, "PBEsol": 1.98}, "agreement_between_methods": "The three methods agree on the sign. They span 0.24 eV, or 11% of their mean size.", "parts_in_r²SCAN_eV": {"initial_state": 2.35, "screening": -0.28}, "alignment_and_images_included_in_r²SCAN_eV": 1.39, "reference_sites_in_r²SCAN": [{"neighbours": "4 N at 1.95 Å", "Bader_charge_e": 1.61}]}, {"line": "N 1s", "atom": "N2", "which": "the N whose bonds the defect changes most, or one of several such, which is on or near a site of its own, 1.8 Å from the nearest part of the defect", "neighbours_in_r²SCAN": "1 Mo at 1.75 Å and 3 Ga at 2.03 to 2.21 Å", "Bader_charge_in_r²SCAN_e": -1.28, "against": "the line of N in the perfect crystal", "shift_eV": {"r²SCAN": 2.81, "HSE06": 2.93, "PBEsol": 2.68}, "agreement_between_methods": "The three methods agree on the sign. They span 0.25 eV, or 9% of their mean size.", "parts_in_r²SCAN_eV": {"initial_state": 3.14, "screening": -0.33}, "alignment_and_images_included_in_r²SCAN_eV": 1.41, "reference_sites_in_r²SCAN": [{"neighbours": "4 Ga at 1.95 Å", "Bader_charge_e": -1.61}]}], "structure_in_r²SCAN": {"shape": "One Mo lies between the sites, with 5 N at 1.75 to 2.26 Å and 5 Ga at 2.44 to 2.63 Å. Of the host's other atoms, these have drawn together: Ga–Ga from 3.18 to 2.59 Å and N–Ga from 3.23 to 2.13 Å. Of the host's other atoms, these have drawn apart: N–Ga from 1.95 to 3.08 Å.", "largest_force_eV_per_Å": 0.02, "triplet_above_the_closed_shell_at_this_structure_and_k_point_eV": 0.84, "nearest_and_most_shifted_atoms": {"columns": "atom, x, y and z (Å from the defect's middle), Bader charge (e), and initial-state shift (eV; Ga 2p, Mo 3d and N 1s) from its own site in the perfect crystal, or for one of the defect's own atoms from its reference", "rows": ["Mo1 0.000 0.000 0.000 +1.59 -1.30", "N2 1.140 -0.661 1.155 -1.28 +3.14", "N3 -0.431 1.984 0.890 -1.58 +2.43", "N4 -1.939 -0.623 0.885 -1.58 +2.43", "N5 -0.511 -1.527 -1.580 -1.59 +2.30", "N6 1.071 1.209 -1.577 -1.59 +2.31", "Ga7 1.298 -0.748 -1.922 +1.50 +2.35", "Ga8 -0.534 2.310 -1.124 +1.59 +2.09", "Ga9 -0.628 -1.807 1.799 +1.55 +2.27", "Ga10 -2.270 -0.696 -1.125 +1.59 +2.08", "Ga11 1.254 1.446 1.807 +1.56 +2.28", "N12 -2.048 1.181 -1.612 -1.61 +1.79", "Ga13 -2.108 1.212 1.661 +1.62 +1.63", "Ga14 -0.476 -3.429 -0.963 +1.64 +1.39", "Ga15 2.743 2.122 -0.960 +1.64 +1.38", "N16 2.778 2.141 0.982 -1.59 +1.45"]}, "references": {"Mo_Ga(+3)": "One Mo lies on a 4-fold site of Ga, with 4 N at 1.87 to 1.88 Å."}, "primitive_cell_Å": ["3.1839 0.0000 0.0000", "-1.5920 2.7574 0.0000", "0.0000 0.0000 5.1846"], "supercell_matrix": [[3, -1, 1], [-2, -3, 2], [1, -2, -2]], "nearest_image_Å": 12.6}, "run_times": ["r²SCAN relaxation in VASP, with core levels and a triplet's single point, 2 runs (156 to 157 atoms): 1,131 to 1,592 s each on 16 vCPUs (AMD EPYC).", "r²SCAN relaxation of the perfect cell in VASP, with core levels (156 atoms): 701 s on 16 vCPUs (AMD EPYC).", "r²SCAN single point in VASP, and its Bader charges in critic2, 3 runs (156 to 157 atoms): 595 to 626 s each on 16 vCPUs (AMD EPYC, Intel Xeon).", "r²SCAN single points without a core hole and with each, in VASP, from a semilocal warm-up, 4 runs (156 to 157 atoms): 970 to 2,575 s each on 16 vCPUs (AMD EPYC, Intel Xeon).", "HSE06 single point without a core hole, in VASP, from a semilocal warm-up, 3 runs (156 to 157 atoms): 1,971 to 3,015 s each on 16 vCPUs (AMD EPYC, Intel Xeon).", "HSE06 single point with a core hole, in VASP, from a semilocal warm-up, 6 runs (156 to 157 atoms): 1,786 to 3,109 s each on 16 vCPUs (AMD EPYC, Intel Xeon).", "PBEsol single points without a core hole and with each, in VASP, from a semilocal warm-up, 4 runs (156 to 157 atoms): 486 to 1,185 s each on 16 vCPUs (AMD EPYC).", "PBEsol single point without a core hole, in VASP, from a semilocal warm-up (156 atoms): 181 s on 16 vCPUs (Intel Xeon)."]}